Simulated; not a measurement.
{"material": "amorphous SiO₂/largely crystalline HfO₂ with an oxide layer of 50% Ba and 50% In", "family": "dipole layers between amorphous silica and largely crystalline hafnia", "design": {"dopant": "In", "codopant": "Ba", "share": 50}, "added_cations_1e14_per_cm2": {"Ba": 3.63, "In": 3.63}, "method": "Learned potentials made this structure. NEP89 quenched the two films, and PET-MAD relaxed them, and then, with every mass set to 25 u, melted the middle of the stack at 5000 K, held it at 3200 K for 4.5 ps, cooled it to 1400 K in 9 ps and then to 100 K, and relaxed it. r²SCAN at 500 eV (PAW, Γ point, dipole correction) then relaxed it for up to 12 steps, towards 0.12 eV/Å. Atoms tagged 0 stayed where the potentials put them, and those tagged 2 moved as one body. The undoped stacks' and crystalline oxides' values were calculated beforehand in the DFT code, with the same PAW files. A threshold shift is the vacuum step of a blank, which is the same stack with a layer of HfO₂, less this stack's.", "check_against_measurements": "This method missed its check: for six elements, differences between mean shifts were 0.32 V off, where 0.25 was allowed and predicting no change gives 0.44. That supports a large change's direction, and not its size. The other quantities are unchecked. No measured shift was compared for Ba. No measured shift was compared for In.", "limits": "There is no silicon channel, gate metal or fixed charge, and the layer was put at the interface by hand. The potentials have no explicit long-range electrostatics. PET-MAD's energies favour large dipoles more than r²SCAN's do, so it probably exaggerates differences between layers. The slab's free faces can set its gap. The melt's height is fixed by an assumed volume for each oxide, which the added thickness mostly repeats.", "note": "This is one small glass. Its step scatters from glass to glass by 0.6 to 1.2 V, depending on the layer, so only the mean of many is a prediction. A state's shares are as the DFT code divides it among the atoms, and another division would give other shares.", "zero_of_the_shifts": "The blank only adds HfO₂ to HfO₂, which should shift nothing, yet its vacuum step lies 0.26 ± 0.05 V from that of the stack with no layer, for an unknown cause. So the zero of these shifts is unsure by about that much, and those from the blank were mostly more negative than the measured ones.", "threshold_shift_of_all_cells_V": {"mean": -0.942, "standard_error": 0.076, "cells": 127, "mean_from_the_stack_with_no_layer": -0.672}, "r2SCAN": {"vacuum_step_hafnia_less_silica_eV": -0.034, "slab_gap_eV": 2.957, "highest_filled_state_shares": {"O": 0.95, "Si": 0.0, "Hf": 0.05, "In": 0.0, "Ba": 0.0}, "lowest_empty_state_shares": {"O": 0.58, "Si": 0.04, "Hf": 0.05, "In": 0.3, "Ba": 0.03}, "threshold_shift_V": -1.807, "largest_force_left_eV_per_angstrom": 0.09, "dopants": {"Ba": {"effective_coordination_number": 5.99, "oxygen_bond_angstrom": 2.764, "share_of_its_oxygens_on_Si": 0.46, "share_of_its_oxygens_on_Hf": 0.58}, "In": {"effective_coordination_number": 4.58, "oxygen_bond_angstrom": 2.108, "share_of_its_oxygens_on_Si": 0.59, "share_of_its_oxygens_on_Hf": 0.47}}, "Si_O_Si_bridges": 41, "oxygens_on_one_Si": 14, "O_O_bonds": 0}, "structure_from_the_learned_potentials": {"cell_angstrom": [10.5, 10.5, 29.0], "elements": "O Si O Si O O Si Si O Si O Si O O O O Si O O O O Si Si O O O Si O O O O O Si O O O O Si O O O O Si O O Si Si Si O O O Si O O Si O O O O O O Si Si O O O O O Si Si Si Si O Hf O O Hf O O O Hf Hf O O O Hf O Hf O Hf O O Hf O O O O Hf O O O O O Hf Hf O O Hf Hf O O Hf Hf O Hf O O Hf O O O O O O O O Hf O Hf O Hf O O O O O O Hf O O O Hf Hf Hf O O In O O O O Ba In In O Ba Ba O O O In Ba", "tags": "001110000111110001010111100110010101011101101011111100110110000000000011112222222112121111212222121111112121222222222121111222211122121211112111111111111111111111", "positions_angstrom": [[10.264, 2.8, 5.314], [2.263, 7.018, 6.858], [6.323, 7.726, 11.864], [7.831, 2.345, 10.752], [4.142, 8.199, 10.278], [3.798, 2.827, 8.103], [10.419, 5.594, 7.354], [8.931, 3.667, 5.822], [3.517, 6.931, 5.855], [5.24, 8.763, 11.315], [4.305, 1.009, 9.899], [3.646, 2.475, 9.671], [3.636, 6.806, 13.366], [6.21, 9.884, 10.654], [2.628, 7.058, 8.439], [5.298, 7.05, 7.679], [6.586, 6.3, 8.271], [4.82, 8.296, 16.905], [7.691, 7.498, 8.336], [5.184, 5.249, 12.13], [1.378, 5.684, 6.675], [4.632, 6.691, 16.653], [3.402, 10.329, 13.372], [9.186, 2.582, 9.876], [0.578, 0.271, 10.833], [4.754, 1.205, 6.162], [3.985, 2.627, 6.499], [6.845, 1.674, 9.657], [0.447, 2.292, 12.529], [5.816, 10.239, 8.132], [1.142, 0.468, 5.944], [4.525, 9.412, 12.617], [9.658, 3.0, 8.384], [2.669, 0.846, 12.343], [2.437, 2.69, 5.95], [2.868, 4.223, 12.974], [10.167, 6.987, 8.13], [0.949, 8.753, 14.659], [4.595, 3.583, 10.37], [3.04, 6.725, 16.385], [7.506, 3.908, 5.036], [1.494, 8.331, 10.432], [5.79, 0.474, 9.549], [3.308, 9.922, 7.254], [7.951, 1.655, 12.193], [5.055, 7.336, 6.092], [0.569, 9.527, 9.804], [9.086, 7.455, 9.275], [6.175, 5.682, 9.698], [7.143, 3.792, 11.212], [9.516, 9.028, 9.672], [3.547, 5.549, 12.386], [1.452, 8.335, 6.35], [1.031, 9.946, 8.35], [2.762, 7.388, 10.014], [2.163, 2.421, 10.346], [5.306, 8.948, 5.868], [2.766, 6.044, 10.983], [9.109, 6.715, 10.676], [5.923, 6.235, 5.226], [10.247, 4.506, 8.536], [1.723, 9.815, 6.929], [6.281, 4.722, 5.798], [6.855, 5.044, 7.287], [4.933, 3.802, 5.87], [8.547, 2.899, 7.205], [9.44, 5.187, 6.132], [0.447, 2.175, 7.799], [0.943, 2.064, 6.229], [4.836, 10.209, 6.826], [1.423, 1.507, 11.524], [5.787, 4.579, 10.775], [2.349, 9.317, 14.029], [1.469, 3.255, 16.951], [0.556, 6.397, 23.9], [0.551, 8.839, 23.962], [9.306, 2.451, 23.539], [2.302, 6.446, 21.942], [4.052, 6.396, 23.899], [2.303, 1.199, 21.958], [2.302, 7.692, 23.531], [5.919, 5.51, 19.747], [0.505, 7.238, 14.271], [9.302, 9.171, 22.149], [3.608, 3.293, 16.61], [5.805, 2.451, 23.539], [9.415, 6.711, 16.724], [6.587, 1.489, 19.293], [9.852, 4.094, 18.007], [5.538, 3.674, 16.947], [5.8, 6.45, 21.941], [5.651, 3.203, 14.768], [0.555, 5.033, 22.424], [2.303, 3.917, 22.142], [7.554, 8.839, 23.964], [0.554, 3.595, 23.958], [7.216, 10.213, 20.313], [9.303, 7.695, 23.532], [8.484, 2.129, 19.071], [5.102, 5.613, 17.811], [7.708, 4.893, 20.304], [0.751, 4.615, 15.656], [3.672, 7.812, 19.326], [9.953, 3.451, 19.809], [4.053, 10.285, 22.44], [1.246, 7.483, 18.517], [9.306, 6.447, 21.945], [2.119, 0.764, 19.814], [7.554, 10.287, 22.442], [5.805, 3.921, 22.144], [7.555, 1.153, 23.917], [2.304, 2.448, 23.54], [0.553, 10.285, 22.44], [9.307, 3.917, 22.14], [7.557, 5.033, 22.421], [0.557, 1.152, 23.916], [4.051, 8.837, 23.96], [2.773, 8.641, 17.662], [4.055, 1.151, 23.915], [6.571, 7.398, 19.375], [5.63, 6.05, 15.51], [10.434, 1.858, 16.743], [5.711, 3.356, 19.005], [5.804, 9.175, 22.152], [7.557, 3.596, 23.954], [5.804, 1.203, 21.958], [5.803, 7.693, 23.531], [1.164, 2.5, 19.276], [7.964, 6.12, 15.551], [2.582, 0.026, 18.031], [4.053, 5.033, 22.423], [2.302, 9.172, 22.149], [1.874, 5.054, 18.001], [9.304, 1.198, 21.959], [7.491, 4.426, 16.598], [7.552, 6.398, 23.895], [4.011, 10.405, 20.378], [2.29, 6.102, 19.676], [0.645, 10.19, 20.322], [0.535, 5.141, 20.337], [4.053, 3.594, 23.956], [8.669, 2.746, 17.023], [0.912, 6.381, 16.556], [5.5, 9.062, 19.736], [1.21, 8.602, 16.261], [3.991, 5.18, 20.323], [7.41, 3.138, 13.682], [10.315, 9.864, 14.242], [6.739, 1.94, 17.182], [4.253, 0.725, 14.394], [1.836, 2.166, 15.158], [6.214, 10.281, 15.824], [5.639, 7.055, 13.666], [0.04, 1.426, 14.542], [8.569, 2.054, 15.003], [8.667, 8.872, 12.343], [9.272, 7.832, 19.67], [7.33, 7.854, 14.625], [5.729, 10.428, 18.328], [8.308, 5.046, 13.918], [3.617, 2.798, 14.416], [0.182, 5.145, 12.628]]}, "structure_after_r2SCAN": {"cell_angstrom": [10.5, 10.5, 29.0], "elements": "O Si O Si O O Si Si O Si O Si O O O O Si O O O O Si Si O O O Si O O O O O Si O O O O Si O O O O Si O O Si Si Si O O O Si O O Si O O O O O O Si Si O O O O O Si Si Si Si O Hf O O Hf O O O Hf Hf O O O Hf O Hf O Hf O O Hf O O O O Hf O O O O O Hf Hf O O Hf Hf O O Hf Hf O Hf O O Hf O O O O O O O O Hf O Hf O Hf O O O O O O Hf O O O Hf Hf Hf O O In O O O O Ba In In O Ba Ba O O O In Ba", "tags": "001110000111110001010111100110010101011101101011111100110110000000000011112222222112121111212222121111112121222222222121111222211122121211112111111111111111111111", "positions_angstrom": [[10.264, 2.8, 5.314], [2.263, 7.018, 6.858], [6.275, 7.713, 11.808], [7.806, 2.356, 10.729], [4.104, 8.26, 10.259], [3.798, 2.827, 8.103], [10.419, 5.594, 7.354], [8.931, 3.667, 5.822], [3.517, 6.931, 5.855], [5.225, 8.79, 11.288], [4.28, 1.003, 9.874], [3.634, 2.477, 9.667], [3.549, 6.815, 13.297], [6.196, 9.915, 10.65], [2.628, 7.058, 8.439], [5.298, 7.05, 7.679], [6.586, 6.3, 8.271], [4.734, 8.352, 16.646], [7.691, 7.498, 8.336], [5.163, 5.249, 12.122], [1.378, 5.684, 6.675], [4.535, 6.735, 16.5], [3.352, 10.337, 13.317], [9.17, 2.57, 9.86], [0.583, 0.274, 10.808], [4.754, 1.205, 6.162], [3.985, 2.627, 6.499], [6.814, 1.709, 9.624], [0.427, 2.308, 12.466], [5.816, 10.239, 8.132], [1.142, 0.468, 5.944], [4.53, 9.425, 12.621], [9.658, 3.0, 8.384], [2.69, 0.887, 12.271], [2.437, 2.69, 5.95], [2.832, 4.217, 12.91], [10.167, 6.987, 8.13], [0.842, 8.815, 14.526], [4.592, 3.568, 10.375], [2.945, 6.755, 16.242], [7.506, 3.908, 5.036], [1.468, 8.315, 10.425], [5.776, 0.492, 9.541], [3.308, 9.922, 7.254], [7.9, 1.681, 12.168], [5.055, 7.336, 6.092], [0.557, 9.521, 9.801], [9.081, 7.45, 9.266], [6.136, 5.689, 9.684], [7.139, 3.821, 11.172], [9.511, 9.015, 9.671], [3.518, 5.542, 12.342], [1.452, 8.335, 6.35], [1.031, 9.946, 8.35], [2.752, 7.398, 10.009], [2.14, 2.437, 10.301], [5.306, 8.948, 5.868], [2.784, 6.029, 10.918], [9.083, 6.675, 10.641], [5.923, 6.235, 5.226], [10.247, 4.506, 8.536], [1.723, 9.815, 6.929], [6.281, 4.722, 5.798], [6.855, 5.044, 7.287], [4.933, 3.802, 5.87], [8.547, 2.899, 7.205], [9.44, 5.187, 6.132], [0.447, 2.175, 7.799], [0.943, 2.064, 6.229], [4.836, 10.209, 6.826], [1.412, 1.522, 11.48], [5.765, 4.591, 10.766], [2.24, 9.321, 13.853], [1.363, 3.314, 16.868], [0.53, 6.542, 23.712], [0.524, 8.984, 23.774], [9.279, 2.596, 23.351], [2.275, 6.591, 21.753], [4.025, 6.541, 23.71], [2.276, 1.344, 21.769], [2.275, 7.837, 23.342], [5.895, 5.601, 19.584], [0.32, 7.35, 14.079], [9.276, 9.316, 21.96], [3.512, 3.335, 16.538], [5.778, 2.596, 23.351], [9.329, 6.811, 16.627], [6.485, 1.549, 19.159], [9.788, 4.176, 17.854], [5.442, 3.737, 16.846], [5.773, 6.595, 21.753], [5.565, 3.216, 14.681], [0.529, 5.178, 22.235], [2.276, 4.061, 21.954], [7.527, 8.984, 23.776], [0.527, 3.74, 23.77], [7.208, 10.314, 20.133], [9.276, 7.84, 23.344], [8.379, 2.25, 18.972], [5.014, 5.699, 17.685], [7.703, 4.98, 20.109], [0.671, 4.696, 15.533], [3.645, 7.956, 19.143], [9.827, 3.594, 19.69], [4.027, 10.43, 22.252], [1.215, 7.567, 18.364], [9.279, 6.592, 21.757], [2.077, 0.888, 19.632], [7.528, 10.432, 22.254], [5.778, 4.066, 21.956], [7.528, 1.298, 23.728], [2.277, 2.593, 23.352], [0.526, 10.43, 22.252], [9.28, 4.062, 21.952], [7.53, 5.178, 22.233], [0.53, 1.296, 23.728], [4.025, 8.982, 23.772], [2.738, 8.75, 17.482], [4.028, 1.296, 23.727], [6.537, 7.488, 19.172], [5.541, 6.047, 15.389], [10.324, 1.91, 16.651], [5.633, 3.445, 18.89], [5.778, 9.32, 21.964], [7.53, 3.741, 23.766], [5.777, 1.348, 21.769], [5.776, 7.838, 23.342], [1.056, 2.595, 19.127], [7.878, 6.182, 15.488], [2.512, 0.129, 17.849], [4.026, 5.178, 22.235], [2.276, 9.316, 21.961], [1.815, 5.114, 17.877], [9.278, 1.342, 21.771], [7.392, 4.503, 16.523], [7.525, 6.543, 23.706], [4.011, 10.571, 20.182], [2.246, 6.197, 19.523], [0.624, 10.288, 20.13], [0.491, 5.252, 20.163], [4.026, 3.739, 23.768], [8.569, 2.823, 16.938], [0.838, 6.443, 16.487], [5.464, 9.135, 19.596], [1.142, 8.645, 16.112], [3.962, 5.314, 20.155], [7.322, 3.224, 13.606], [10.22, 9.949, 14.167], [6.637, 2.011, 17.076], [4.132, 0.709, 14.409], [1.728, 2.227, 15.082], [6.231, 10.351, 15.655], [5.532, 7.146, 13.624], [-0.068, 1.491, 14.471], [8.472, 2.147, 14.923], [8.697, 8.673, 12.374], [9.249, 8.065, 19.491], [7.234, 7.921, 14.579], [5.72, 10.436, 18.153], [8.233, 5.121, 13.858], [3.535, 2.794, 14.378], [0.188, 5.072, 12.717]]}, "run_times": ["melt and quench of 2 cells with the learned potential PET-MAD, 64 runs (162 atoms): 2,210 to 11,181 s each on 4 vCPUs (AMD EPYC, Intel Xeon).", "r²SCAN relaxation, 127 runs (162 atoms): 112 to 1,257 s each on 16 vCPUs (AMD EPYC, Intel Xeon).", "HSE06 single point, 4 runs (162 atoms): 539 to 985 s each on 16 vCPUs (AMD EPYC, Intel Xeon)."]}